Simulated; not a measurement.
{"formula": "NaAgOsCl6", "space_group": "P-31c", "property": "magnetic ground state among collinear orders", "method": {"name": "r²SCAN", "program": "dft", "known_error": "On insulators without a U in our tests, it told rightly whether a magnet has a net moment or is an antiferromagnet in 124 of 135, missed measured ordered moments by 0.4 μB on average, and gave an order to 9 of 22 that really have none. Its competing phases and elements may have used any of our builds. Put on one zero, their energies agreed within 0.13 meV per atom in nine of ten, but about one magnetic run in fifty ended in another state."}, "notes": ["The moments are spins alone, and a site's is that within a sphere whose radius is about 0.4 of its atom's shortest bond. That holds only a third to three quarters of a 4d or 5d ion's spin.", "The values with spin–orbit coupling rest on a further run, with no atom moved and the spins started along c. All the others leave it out.", "The magnetic orders were compared without spin–orbit coupling, which is strong on Os, and can change which is lowest."], "caution": "Some of these results are doubtful; see the notes after them.", "structure": {"cell": {"a": 6.58, "c": 11.357}, "sites": [["Na", "2c", "1/3", "2/3", 0.25], ["Ag", "2b", 0, 0, 0], ["Os", "2d", "2/3", "1/3", 0.25], ["Cl", "12i", 0.0438, 0.3756, 0.6296]], "relaxed_in": "r²SCAN", "starting_structure": "a calculated one from the Alexandria database"}, "values": {"magnetic_order": "antiferromagnetic", "kind_of_order_is_decided_in_this_method": true, "net_moment_μB_per_formula_unit": 0.0, "site_moments_μB": {"Os": [1.18, -1.18], "Cl": [0.05, -0.05]}, "with_spin_orbit": {"sizes_of_spin_moments_μB": {"Os": 1.08}}, "without_it_on_the_same_k_points": {"sizes_of_spin_moments_μB": {"Os": 1.18}}, "list_of_orders_from_another_structure_or_filling": [{"order": "spins opposed in 2/3 of the Os–Os pairs at 6.57 Å and 1/3 at 6.81 Å", "energy_meV_per_magnetic_atom": -47}, {"order": "spins opposed in 2/3 of the Os–Os pairs at 6.57 Å and 2/3 at 6.81 Å", "energy_meV_per_magnetic_atom": -46}, {"order": "the ground state's order (spins opposed in none of the Os–Os pairs at 6.57 Å and all at 6.81 Å)", "energy_meV_per_magnetic_atom": -3.2}, {"order": "spins opposed in none of the Os–Os pairs at 6.57 Å and half at 6.81 Å", "energy_meV_per_magnetic_atom": -0.6}, {"order": "parallel spins", "energy_meV_per_magnetic_atom": 0}]}, "ground_state": {"method": "r²SCAN", "program": "dft", "energy_above_hull_meV_per_atom": 24}, "notes_on_the_results": {"notes": ["By their coarse meshes of k-points, the list's energies can be several meV off.", "Spins are parallel out to 6.58 Å, and opposed in all of the Os–Os pairs at 6.83 Å and in all at 9.49 Å. The spins form alternating (001) layers, 5.7 Å apart. With its spins parallel, the net moment is 2.00 μB per formula unit, which counts the spin outside the spheres too.", "This is the lowest state found from 11 collinear starts. The list's distances and energies, per Os, are from rougher runs with fewer k-points, on the structure to which parallel spins first relaxed. With the two compared states relaxed and with the full k-points, this state lies 1.6 meV per Os below parallel spins. The order that is lowest in the list has no final run to set against this one, so the pattern of the opposed spins is in doubt. The list leaves out the state without moments, which lies at +452.", "The starting structure's symmetry leaves electrons in a partly filled degenerate level, which this order's lower symmetry splits. Parallel spins weren't found with the same distortion, so the small difference between the two may hold more than a coupling of the spins.", "A distortion to a lower symmetry strains the crystal by up to 0.6% and shifts atoms by up to 0.04 Å, which is averaged out in the structure that is given.", "The list is from before parallel spins gained 49 meV per Os, so its differences hold much of that gain, and aren't couplings of the spins.", "Without a U, the gap in r²SCAN of a compound with moments on an open d shell can be several times too narrow."]}}